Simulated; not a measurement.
{"formula": "NaCeAgS3", "space_group": "P2_1/m", "property": "refractive index and optical absorption", "method": {"name": "r²SCAN by independent particles, moved to HSE06's gap, without excitons, local fields, phonons or spin–orbit coupling", "program": "dft", "known_error": "In our tests on 54 crystals with direct gaps over 1.2 eV, it missed the refractive index measured below the gap by 3% on average, while Abbe numbers were about a quarter too high, and absorption near the edge was often only half the measured."}, "notes": ["The onsets share the error of HSE06's gap. In our three tests on gaps that end in an empty f level, HSE06 without spin–orbit coupling lay 0 to 1.1 eV above the measured optical gap.", "Coordinates of k are in the reciprocal axes of the conventional cell.", "The remaining notes are on the crystal's structure and ground state.", "r²SCAN leaves the 4f electron of trivalent Ce at the Fermi level, which can make an insulator a metal. A partly filled 4f shell has several states in r²SCAN, and a calculation can end in one that is up to 0.1 eV per atom above the lowest.", "r²SCAN puts Cu's and Ag's filled d levels too high, so such a compound's gap is typically 0.6 to 1.1 eV too narrow, and can close."], "caution": "Some of these results are doubtful; see the notes after them.", "values": {"refractive_index_at_long_wavelengths": 2.54, "electronic_permittivity": 6.46, "refractive_index_at_589_nm": 3.03, "refractive_index_at_589_nm_by_polarisation": {"at 28° from a": 2.63, "along b": 2.84, "at 38° from c": 3.58}, "birefringence_at_long_wavelengths": 0.48, "birefringence_at_589_nm": 0.95, "abbe_number": null, "onset_of_direct_absorption_at_1_per_μm_eV": 1.81, "onset_above_band_gap_eV": 0.12, "onset_of_direct_absorption_at_10_per_μm_eV": 2.0, "direct_absorption_at_589_nm_per_μm": 17, "efficiency_of_an_ideal_solar_cell_0.5_μm_thick_by_direct_absorption_percent": 24.7}, "structure": {"cell": {"a": 7.114, "b": 4.13, "c": 9.956, "beta": 100.75}, "sites": [["Na", "2e", 0.1294, 0.25, 0.1659], ["Ag", "2e", 0.8525, 0.25, 0.4378], ["Ce", "2e", 0.3705, 0.25, 0.8189], ["S", "2e", 0.0122, 0.25, 0.6869], ["S", "2e", 0.5107, 0.25, 0.3177], ["S", "2e", 0.7214, 0.25, 0.0084]], "relaxed_in": "r²SCAN", "starting_structure": "a calculated one from the Alexandria database"}, "ground_state": {"method": "r²SCAN", "program": "dft", "energy_above_hull_meV_per_atom": 25, "magnetic_order": "none"}, "notes_on_the_results": {"notes": ["Every transition is moved up by 0.94 eV, which makes the least direct gap 1.78 eV, as in HSE06. The band gap in HSE06 is 1.68 eV, and without phonons nothing is absorbed between the two.", "The transition across r²SCAN's least direct gap, at the zone-boundary point k = (0.5, 0, −0.5), is forbidden or nearly so: its Kane energy 2|p|²/m is under 0.01 eV. The first transition at that point whose mean Kane energy is 1 eV or more lies 2.99 eV higher.", "The polarisations' onsets lie close together: their spread, from where one reaches 1 per μm to where all do, is 0.07 eV.", "Up to 9 eV, the mean ε₂, smoothed by 0.1 eV, has peaks of 5.3 at 2.4 eV, 5.1 at 3.1 eV, 4.7 at 5.4 eV and 6.3 at 7.9 eV.", "Light of 589 nm lies above the direct gap, so the index there is the real part of a complex one, which we haven't tested and which can change fast with the wavelength. The mean index doesn't rise from 656 nm to 486, where it is 3.21 and 2.31, so it has no Abbe number.", "Sunlight (AM1.5G) offers 22.9 mA/cm² above the band gap of 1.68 eV, of which a film 500 nm thick on a mirror, with no reflection at its front, absorbs 19.4 by direct transitions. With only the radiative loss of a perfect absorber with that gap, a film's efficiency would be 24.7%. That is as uncertain as the absorption near the edge.", "The shift exceeds the gap that it corrects, so the strength of the absorption near the edge is uncertain. r²SCAN misplaces the f levels of Ce, so the transitions from or to them are unreliable.", "Spin–orbit coupling, which is left out, narrows the least direct gap by 0.15 eV, and may move the onsets by as much.", "The remaining notes are on the crystal's structure and ground state.", "Its Ce comes out tetravalent, with no moment, which is doubtful in a compound without N, O, F or Cl: in our tests Ce was trivalent in all 30 such compounds that had a gap and a measured structure, though most of their formulas ask for that. So the real crystal, if it exists, may have moments on Ce, and then a narrower gap or none, whatever the method's usual error."]}, "run_times": {"this_property": ["HSE06 single point with band energies (12 atoms, 70 k-points, bands at 9 k-points): 7.2 min on 16 vCPUs (Intel Xeon).", "r²SCAN single point with independent-particle optics (12 atoms, 120 k-points, 60-point k-mesh for the optics, 136 bands, k·p interpolation between the k-points): 41 s on 4 vCPUs (AMD EPYC).", "r²SCAN single point with independent-particle optics (12 atoms, 120 k-points, 1 k-point for the optics, 43 empty bands): 26 s on 4 vCPUs (AMD EPYC).", "Together these used 2.0 vCPU-hours."]}}